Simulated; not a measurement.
{"formula": "Zr3MnIr2", "space_group": "Cmmm", "property": "magnetic ground state among collinear orders", "method": {"name": "r²SCAN", "program": "dft", "known_error": "On metals of V to Ni other than oxides and halides in our tests, it told rightly whether a magnet has a net moment or is an antiferromagnet in 82 of 96, made strong magnets' net moments 14% too large on average, and gave moments to 13 of 22 that have no magnetic order. Its competing phases and elements may have used any of our builds. Put on one zero, their energies agreed within 0.13 meV per atom in nine of ten, but about one magnetic run in fifty ended in another state."}, "notes": ["The moments are spins alone, and a site's is that within a sphere whose radius is about 0.4 of its atom's shortest bond.", "A label such as Zr1 counts that element's sites, in the structure's order.", "The values with spin–orbit coupling rest on a further run, with no atom moved and the spins started along c. All the others leave it out.", "Moments that are too large can reverse the polarisation's sign, as they do in iron.", "In our tests r²SCAN made most magnetic metals' net moments too large, a few by over half. A weak moment can be several times too large, and even a large one may not be real."], "caution": "Some of these results are doubtful; see the notes after them.", "structure": {"cell": {"a": 4.61, "b": 13.994, "c": 6.686}, "sites": [["Zr", "4k", 0, 0, 0.2497], ["Zr", "8n", 0, 0.3348, 0.2539], ["Mn", "4i", 0, 0.1789, 0], ["Ir", "2b", 0.5, 0, 0], ["Ir", "2c", 0.5, 0, 0.5], ["Ir", "4j", 0, 0.1641, 0.5]], "relaxed_in": "r²SCAN", "starting_structure": "a calculated one from the Alexandria database"}, "values": {"magnetic_order": "ferromagnetic", "kind_of_order_is_decided_in_this_method": true, "net_moment_μB_per_formula_unit": 2.5, "magnetisation_T": 0.27, "site_moments_μB": {"Zr1": -0.14, "Zr2": -0.25, "Mn": 3.37, "Ir1": 0.25, "Ir2": 0.05, "Ir3": 0.09}, "spin_polarisation_at_fermi_level_percent": -5, "with_spin_orbit": {"sizes_of_spin_moments_μB": {"Zr": {"from": 0.14, "to": 0.25}, "Mn": 3.36, "Ir": 0.24}, "net_spin_moment_μB_per_formula_unit": 2.72}, "without_it_on_the_same_k_points": {"sizes_of_spin_moments_μB": {"Zr": {"from": 0.15, "to": 0.25}, "Mn": 3.36, "Ir": 0.25}, "net_spin_moment_μB_per_formula_unit": 2.71}, "list_of_orders": [{"order": "parallel spins", "energy_meV_per_magnetic_atom": 0}, {"order": "spins opposed in none of the Mn–Mn pairs at 3.05 Å, none at 5.01 Å and half at 6.69 Å", "energy_meV_per_magnetic_atom": 13.1}, {"order": "spins opposed in none of the Mn–Mn pairs at 3.05 Å, none at 5.01 Å and all at 6.69 Å", "energy_meV_per_magnetic_atom": 27}, {"order": "spins opposed in none of the Mn–Mn pairs at 3.05 Å, all at 5.01 Å and none at 6.69 Å", "energy_meV_per_magnetic_atom": 60}, {"order": "spins opposed in all of the Mn–Mn pairs at 3.05 Å, none at 5.01 Å and none at 6.69 Å", "energy_meV_per_magnetic_atom": 342}]}, "ground_state": {"method": "r²SCAN", "program": "dft", "energy_above_hull_meV_per_atom": 113}, "notes_on_the_results": {"notes": ["By their coarse meshes of k-points, the list's energies can be several meV off.", "The polarisation is averaged over about 0.1 eV, and is negative since it favours the minority spin.", "This is the lowest state found from 13 collinear starts. The list's distances and energies, per Mn, are from rougher runs with fewer k-points, on the structure relaxed from parallel spins. With the two compared states relaxed and with the full k-points, the best other state (spins opposed in none of the pairs at 3.05 Å, none at 5.01 Å and all at 6.69 Å) lies 8.1 meV per Mn higher. The list leaves out further states, from +83 up.", "The best other state, which lay at +27 meV per Mn in the rougher runs, has relaxed into a structure that differs from the ground state's by a strain of up to 2.5%. A start with parallel spins that is relaxed from there reaches no clearly lower form."]}}